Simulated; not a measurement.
{"property": "hyperfine couplings of a paramagnetic defect, as ESR and ENDOR would see them", "host": "crystalline InGaZnO₄, with Ga and Zn ordered in rows", "formula": "InGaZnO4", "defect": "an interstitial F next to an interstitial H", "symbol": "F_i–H_i", "charge": 1, "spin_S": "1/2", "method": "Every coupling is calculated by DFT, and not measured, in the plane-wave PAW program VASP 6.6.1 (a patched build), with the tensors as in Szász, Hornos, Marsman and Gali (Phys. Rev. B 88, 075202). Each is under its method's name: the screened hybrid HSE06; DD-PBE0, an unscreened hybrid with a share of 1/ε∞ = 0.247 of exact exchange (with ε∞ from r²SCAN in our DFT code); the meta-GGA r²SCAN; or the GGA PBEsol. With less exact exchange a trapped carrier tends to spread further. The cell has 168 sites, on r²SCAN's lattice from our DFT code, with the Γ point alone, a cutoff of 405 eV and the PAW files F, Ga_d_GW, H, In_d, O and Zn_GW. The starting structure and the spin came from an earlier search over sites, shapes and spins, in r²SCAN and HSE06 in our DFT code. HSE06 relaxed it at that spin, aiming at forces under 0.05 eV/Å. Each method was then made self-consistent at that one structure and spin, from HSE06's orbitals. The contact term includes VASP's perturbative term for the core's polarisation at F and O, which VASP finds with a GGA's potential in every method. It leaves out the frozen core's polarisation at Ga, In and Zn. The calculation is scalar-relativistic, with no spin–orbit coupling, and so has no g shift and no orbital term. It has no vibrations either. Nuclear spins, moments and abundances are from EasySpin's table, after Stone (IAEA INDC(NDS)-0658 and 0650). For Zn the quadrupole moment is from Stone's later table (INDC(NDS)-0833).", "lab_check": "For nuclei other than transition-metal guests' own, the method passed its check against 73 measured couplings of 45 centres: HSE06's median error in a coupling's size was 7%, with 65 within 30%. DD-PBE0's was 7%, r²SCAN's 10% and PBEsol's 19%. HSE06's median error in 16 measured quadrupole couplings' sizes was 8%, and 58 of 71 centres had the point group of their source's model. Signs weren't checked, and many of the measured values were read from abstracts or from others' tables. Another 8 measured centres have no finished calculation.", "known_error": "In tests in HSE06 on a few centres, the largest coupling of the atom with the most spin changed by up to 7% in a cell twice as large (5 centres, in SiC, AlN, Si₃N₄ and HfO₂), by up to 3% with a higher cutoff and finer grids (9 centres), and by under 1% when relaxed further (10). In the first two of those tests, weaker couplings changed by up to 11% and 6%. All of those were at the Γ point. For five more centres in smaller cells of InGaZnO₄, In₂O₃ and ZnO, three of them at a mean-value point, the higher cutoff and finer grids changed none by over 4%. In narrower gaps the spin reaches further, and the errors are larger: for Se⁺ in Si, in PBEsol, 512 sites on a mesh changed the nearest Si's coupling by about 20%, and a weaker one by over a factor of two. Each PAW file was tested on a few small radicals or free ions, against all-electron X2C in PySCF in the same functional, with the coupling's operator by our own code. Each isotope below has VASP's error in a for the worst test with s-like spin, and for the worst with pure p or d spin, whose a comes from polarisation alone, where there was such a test. Those errors are percentages of the all-electron HSE06 value, and a positive one lies on the side away from zero. With p or d spin, much of r²SCAN's and PBEsol's difference from HSE06 in a is this error in the core's treatment, so b and the atoms' spins compare the functionals more fairly. The field gradients weren't tested in that way. Quadrupole couplings of B, Zn, Ga, Ge and In may be somewhat off. Searching 61 defects again, with three times the random moves, found a lower state at 7 of their 183 stable charges (4%).", "definitions": "Couplings are for H = S·A·I, with the state's whole spin S, and include the sign of the isotope's magnetic moment. The isotropic part a is the contact term. The axial part b is half of the dipolar principal value of largest size, so an axial tensor has a + 2b along its axis and a − b across it. At g = 2, 28.0 MHz splits a line by 1 mT. Vzz is the electric field gradient's principal value of largest size, and η is |Vxx − Vyy|/|Vzz|. In the methods other than HSE06, b and Vzz are from the principal values whose axes lie nearest to HSE06's. An atom's spin is the net spin, in electrons, of all the space that is nearer to it than to any other atom, so a vacancy's is shared among its neighbours. The parts by angular momentum are those within its PAW sphere, which misses much of a diffuse orbital and can take in some of a neighbour's. Places are in Å from the defect's middle. They and the axes are in the Cartesian frame of the primitive cell below. A small v is a vacancy.", "notes": ["The search met a lower state, at this charge or another, in which the host had rearranged further or another defect had formed. That state wasn't taken as a start."], "structure_in_HSE06": {"in_words": "One H lies between the sites, with 1 O at 0.97 Å. One F lies between the sites, with 2 Zn at 1.96 to 1.99 Å, 1 Ga at 2.02 Å, 1 H at 2.08 Å and 3 O at 2.28 to 2.38 Å. Those two atoms are 2.08 Å apart. Of the host's other atoms, these have drawn apart: O–Zn from 2.00 to 2.71 Å.", "atoms_as_element_x_y_z_spin": ["H 0.07 -0.95 -0.40 0.00", "F -0.07 0.95 0.40 0.01", "O -0.43 -1.30 0.36 0.00", "Zn 1.77 0.28 0.29 0.01", "Zn -0.34 2.92 0.26 0.00", "Ga -1.90 0.11 0.30 0.00", "O 1.40 -0.03 -1.67 0.00", "Ga -0.26 -3.13 0.23 0.00", "O -2.15 2.00 0.52 0.00", "O 1.90 2.21 0.87 0.36", "O -0.23 -2.94 -1.70 0.00", "In -0.23 -0.96 -2.86 0.00", "O -1.85 0.01 -1.64 0.00", "O 1.53 0.04 2.49 0.00", "O -1.85 -0.02 2.37 0.00", "O -0.22 2.86 -1.74 0.00", "O -0.15 2.91 2.53 0.00", "Ga 1.41 1.91 2.85 -0.01", "O 3.06 2.85 2.68 0.59"]}, "spin_on_all_atoms_by_element": {"HSE06": {"F": 0.01, "Ga": -0.02, "H": 0.0, "In": 0.0, "O": 1.0, "Zn": 0.01}, "DD-PBE0": {"F": 0.01, "Ga": -0.02, "H": 0.0, "In": 0.0, "O": 1.0, "Zn": 0.01}, "r²SCAN": {"F": 0.01, "Ga": -0.02, "H": 0.0, "In": 0.0, "O": 0.97, "Zn": 0.03}, "PBEsol": {"F": 0.02, "Ga": -0.01, "H": 0.0, "In": 0.0, "O": 0.95, "Zn": 0.05}}, "isotopes": {"¹⁹F": {"I": "1/2", "γ/2π_MHz/T": 40.078, "natural_abundance_percent": 100.0, "tests_on_radicals": {"with s-like spin": {"all_electron_a_in_HSE06_MHz": 999, "VASP's_error_percent": {"HSE06": -1, "r²SCAN": 7, "PBEsol": 0}}, "with pure p spin": {"all_electron_a_in_HSE06_MHz": 153, "VASP's_error_percent": {"HSE06": 32, "r²SCAN": 205, "PBEsol": 59}}, "VASP's_error_in_b_in_HSE06_percent": 1}}, "¹H": {"I": "1/2", "γ/2π_MHz/T": 42.577, "natural_abundance_percent": 99.9885, "tests_on_radicals": {"with s-like spin": {"all_electron_a_in_HSE06_MHz": 1440, "VASP's_error_percent": {"HSE06": 0, "r²SCAN": 1, "PBEsol": 0}}}}, "¹⁷O": {"I": "5/2", "γ/2π_MHz/T": -5.774, "Q_barn": -0.0256, "natural_abundance_percent": 0.038, "tests_on_radicals": {"with s-like spin": {"all_electron_a_in_HSE06_MHz": -275, "VASP's_error_percent": {"HSE06": 3, "r²SCAN": 15, "PBEsol": 6}}, "with pure p spin": {"all_electron_a_in_HSE06_MHz": -58.8, "VASP's_error_percent": {"HSE06": 5, "r²SCAN": 69, "PBEsol": 19}}, "VASP's_error_in_b_in_HSE06_percent": 2}}, "⁶⁹Ga": {"I": "3/2", "γ/2π_MHz/T": 10.248, "Q_barn": 0.171, "natural_abundance_percent": 60.108, "tests_on_radicals": {"with s-like spin": {"all_electron_a_in_HSE06_MHz": 1783, "VASP's_error_percent": {"HSE06": -1, "r²SCAN": -3, "PBEsol": 0}}, "with pure p spin": {"all_electron_a_in_HSE06_MHz": -310, "VASP's_error_percent": {"HSE06": 22, "r²SCAN": 31, "PBEsol": 5}}, "VASP's_error_in_b_in_HSE06_percent": -2}}, "⁶⁷Zn": {"I": "5/2", "γ/2π_MHz/T": 2.669, "Q_barn": 0.122, "natural_abundance_percent": 4.1, "tests_on_radicals": {"with s-like spin": {"all_electron_a_in_HSE06_MHz": 577, "VASP's_error_percent": {"HSE06": -2, "r²SCAN": -1, "PBEsol": 0}}, "VASP's_error_in_b_in_HSE06_percent": 3}}, "¹¹⁵In": {"I": "9/2", "γ/2π_MHz/T": 9.386, "Q_barn": 0.77, "natural_abundance_percent": 95.71, "tests_on_radicals": {"with s-like spin": {"all_electron_a_in_HSE06_MHz": 3007, "VASP's_error_percent": {"HSE06": -3, "r²SCAN": 0, "PBEsol": 1}}, "with pure p spin": {"all_electron_a_in_HSE06_MHz": -489, "VASP's_error_percent": {"HSE06": -3, "r²SCAN": 2, "PBEsol": -2}}, "VASP's_error_in_b_in_HSE06_percent": 0}}}, "about_the_shells": "No symmetry was imposed on the runs. The approximate point group has those of the crystal's operations that keep the nearby atoms within 0.07 Å (0.2 Å in a flexible network, if its bonds match), and the main spins and their couplings within 15%, in HSE06 or on a mesh if one was run. Spins and tensors are averaged over it, since the supercell and its k-point often have less symmetry than the defect. Where they split like nuclei by more than that, the group found is too low. A shell is the nuclei of one element that lie about as far from the defect's middle and whose principal values match within about 5% of the largest, by symmetry or by chance. Its values are their mean, and its place, neighbours and axis are those of one of them. Only the defect's own atoms, those with the most spin and the most strongly coupled are given, and none that lies nearly as close to the defect's image in the next cell. The values are for one frozen structure, whose spin can be gathered on fewer atoms than ESR finds. A real centre that hops or tunnels between like distortions shows their average, and one on another of the host's sites may differ.", "approximate_point_group": "C1", "shells": [{"nucleus": "¹⁹F", "count": 1, "role": "the defect's own", "place_Å": "-0.07 0.95 0.40", "from_the_nearest_atom_with_the_most_spin_Å": 4.31, "neighbours": "2 Zn at 1.96 to 1.99 Å, 1 Ga at 2.02 Å and 1 H at 2.08 Å", "spin_on_each_atom": {"HSE06": 0.012, "DD-PBE0": 0.012, "r²SCAN": 0.015, "PBEsol": 0.017}, "spin_in_its_sphere_in_HSE06": {"p": 0.012}, "isotropic_a_MHz": {"HSE06": 31.8, "DD-PBE0": 32.3, "r²SCAN": 33.4, "PBEsol": 19.9}, "core's_part_of_a_in_HSE06_MHz": -17.6, "axial_b_MHz": {"HSE06": 27.4, "DD-PBE0": 27.2, "r²SCAN": 32.3, "PBEsol": 34.5}, "principal_values_in_HSE06_MHz": [86.5, 4.66, 4.23], "axis_of_b_in_HSE06": "0.81 0.59 -0.01"}, {"nucleus": "¹H", "count": 1, "role": "the defect's own", "place_Å": "0.07 -0.95 -0.40", "from_the_nearest_atom_with_the_most_spin_Å": 5.74, "neighbours": "1 O at 0.97 Å", "spin_on_each_atom": {"HSE06": 0.0, "DD-PBE0": 0.0, "r²SCAN": 0.0, "PBEsol": 0.0}, "isotropic_a_MHz": {"HSE06": -0.07, "DD-PBE0": -0.07, "r²SCAN": -0.15, "PBEsol": -0.24}, "axial_b_MHz": {"HSE06": 0.83, "DD-PBE0": 0.83, "r²SCAN": 0.84, "PBEsol": 0.82}, "principal_values_in_HSE06_MHz": [1.6, -1.04, -0.76], "axis_of_b_in_HSE06": "0.41 0.82 0.39"}, {"nucleus": "¹⁷O", "count": 1, "role": "the one with the most spin in HSE06", "place_Å": "3.06 2.85 2.68", "neighbours": "1 Ga at 1.91 Å and 2 Zn at 2.01 to 2.02 Å", "spin_on_each_atom": {"HSE06": 0.591, "DD-PBE0": 0.592, "r²SCAN": 0.532, "PBEsol": 0.466}, "spin_in_its_sphere_in_HSE06": {"s": 0.012, "p": 0.504}, "isotropic_a_MHz": {"HSE06": -59.5, "DD-PBE0": -58.4, "r²SCAN": -83.2, "PBEsol": -31.9}, "core's_part_of_a_in_HSE06_MHz": 82.4, "axial_b_MHz": {"HSE06": -95.3, "DD-PBE0": -95.5, "r²SCAN": -86.3, "PBEsol": -73.5}, "principal_values_in_HSE06_MHz": [-250, 35.8, 35.6], "axis_of_b_in_HSE06": "0.32 0.21 0.92", "quadrupole_coupling_eQVzz/h_MHz": {"HSE06": -8.33, "DD-PBE0": -8.36, "r²SCAN": -7.02, "PBEsol": -5.58}, "η_in_HSE06": 0.2}, {"nucleus": "¹⁷O", "count": 1, "place_Å": "1.90 2.21 0.87", "from_the_nearest_atom_with_the_most_spin_Å": 2.25, "neighbours": "2 Ga at 1.81 to 2.07 Å and 1 Zn at 2.02 Å", "spin_on_each_atom": {"HSE06": 0.361, "DD-PBE0": 0.36, "r²SCAN": 0.354, "PBEsol": 0.335}, "spin_in_its_sphere_in_HSE06": {"s": 0.008, "p": 0.317}, "isotropic_a_MHz": {"HSE06": -42.3, "DD-PBE0": -41.6, "r²SCAN": -57.1, "PBEsol": -24.8}, "core's_part_of_a_in_HSE06_MHz": 52.4, "axial_b_MHz": {"HSE06": -60.6, "DD-PBE0": -60.6, "r²SCAN": -59.0, "PBEsol": -53.9}, "principal_values_in_HSE06_MHz": [-164, 18.4, 18.2], "axis_of_b_in_HSE06": "0.59 0.23 0.77", "quadrupole_coupling_eQVzz/h_MHz": {"HSE06": -4.64, "DD-PBE0": -4.63, "r²SCAN": -4.29, "PBEsol": -3.74}, "η_in_HSE06": 0.86}, {"nucleus": "⁶⁹Ga", "count": 1, "place_Å": "1.41 1.91 2.85", "from_the_nearest_atom_with_the_most_spin_Å": 1.91, "neighbours": "5 O at 1.88 to 2.07 Å", "spin_on_each_atom": {"HSE06": -0.012, "DD-PBE0": -0.012, "r²SCAN": -0.01, "PBEsol": -0.007}, "spin_in_its_sphere_in_HSE06": {"s": -0.006, "p": -0.01}, "isotropic_a_MHz": {"HSE06": -99.6, "DD-PBE0": -99.3, "r²SCAN": -85.2, "PBEsol": -67.7}, "axial_b_MHz": {"HSE06": -2.7, "DD-PBE0": -2.71, "r²SCAN": -2.1, "PBEsol": -1.05}, "principal_values_in_HSE06_MHz": [-105, -97.7, -96.1], "axis_of_b_in_HSE06": "-0.66 -0.33 0.67", "quadrupole_coupling_eQVzz/h_MHz": {"HSE06": 13.3, "DD-PBE0": 13.3, "r²SCAN": 11.9, "PBEsol": 11.2}, "η_in_HSE06": 0.13}, {"nucleus": "⁶⁹Ga", "count": 1, "place_Å": "3.33 3.03 0.10", "from_the_nearest_atom_with_the_most_spin_Å": 2.6, "neighbours": "4 O at 1.81 to 1.86 Å", "spin_on_each_atom": {"HSE06": -0.008, "DD-PBE0": -0.008, "r²SCAN": -0.006, "PBEsol": -0.003}, "spin_in_its_sphere_in_HSE06": {"s": -0.003, "p": -0.006}, "isotropic_a_MHz": {"HSE06": -48.4, "DD-PBE0": -48.1, "r²SCAN": -42.6, "PBEsol": -29.9}, "axial_b_MHz": {"HSE06": -0.84, "DD-PBE0": -0.85, "r²SCAN": -0.29, "PBEsol": 0.56}, "principal_values_in_HSE06_MHz": [-50.0, -48.1, -46.9], "axis_of_b_in_HSE06": "-0.29 -0.14 0.95", "quadrupole_coupling_eQVzz/h_MHz": {"HSE06": 16.9, "DD-PBE0": 16.9, "r²SCAN": 16.5, "PBEsol": 16.7}, "η_in_HSE06": 0.21}, {"nucleus": "⁶⁷Zn", "count": 1, "place_Å": "3.15 4.86 2.84", "from_the_nearest_atom_with_the_most_spin_Å": 2.02, "neighbours": "4 O at 1.96 to 2.02 Å", "spin_on_each_atom": {"HSE06": 0.002, "DD-PBE0": 0.003, "r²SCAN": 0.008, "PBEsol": 0.012}, "spin_in_its_sphere_in_HSE06": {"s": -0.003, "p": -0.003, "d": 0.008}, "isotropic_a_MHz": {"HSE06": -12.2, "DD-PBE0": -12.1, "r²SCAN": -13.7, "PBEsol": -11.6}, "axial_b_MHz": {"HSE06": -0.96, "DD-PBE0": -0.96, "r²SCAN": -1.56, "PBEsol": -1.93}, "principal_values_in_HSE06_MHz": [-14.2, -11.9, -10.7], "axis_of_b_in_HSE06": "0.96 0.17 -0.21", "quadrupole_coupling_eQVzz/h_MHz": {"HSE06": 11.2, "DD-PBE0": 11.2, "r²SCAN": 10.9, "PBEsol": 10.2}, "η_in_HSE06": 0.49}, {"nucleus": "¹¹⁵In", "count": 1, "place_Å": "3.14 2.88 5.84", "from_the_nearest_atom_with_the_most_spin_Å": 3.16, "neighbours": "6 O at 2.15 to 2.26 Å", "spin_on_each_atom": {"HSE06": -0.001, "DD-PBE0": -0.001, "r²SCAN": -0.002, "PBEsol": -0.001}, "spin_in_its_sphere_in_HSE06": {"s": -0.001, "p": -0.001}, "isotropic_a_MHz": {"HSE06": -11.9, "DD-PBE0": -11.6, "r²SCAN": -12.9, "PBEsol": -14.1}, "axial_b_MHz": {"HSE06": -0.2, "DD-PBE0": -0.2, "r²SCAN": -0.22, "PBEsol": -0.19}, "principal_values_in_HSE06_MHz": [-12.3, -11.8, -11.5], "axis_of_b_in_HSE06": "0.02 -0.28 0.96", "quadrupole_coupling_eQVzz/h_MHz": {"HSE06": 206, "DD-PBE0": 206, "r²SCAN": 197, "PBEsol": 200}, "η_in_HSE06": 0.49}], "agreement_between_methods": {"about": "Each is against HSE06. The overlap is 1 − Σ|s − s′|/Σ(|s| + |s′|) over all atoms, and is 1 where their spins are the same. The counts and the mean are over the shells above that have a principal value of 5 MHz or more in HSE06, and the mean is of the changes' sizes, in the principal value whose axis lies nearest to that of HSE06's largest. DD-PBE0 has nearly HSE06's share of exact exchange in this host, so their agreement is little test.", "DD-PBE0": {"overlap_of_the_atoms'_spins": 1.0, "shells_with_the_same_sign_of_a": "7 of 7", "same_strongest_shell": true, "mean_change_in_the_largest_principal_value_percent": 1}, "r²SCAN": {"overlap_of_the_atoms'_spins": 0.94, "shells_with_the_same_sign_of_a": "7 of 7", "same_strongest_shell": true, "mean_change_in_the_largest_principal_value_percent": 11}, "PBEsol": {"overlap_of_the_atoms'_spins": 0.86, "shells_with_the_same_sign_of_a": "7 of 7", "same_strongest_shell": true, "mean_change_in_the_largest_principal_value_percent": 22}}, "host_crystal": {"space_group": "P2/m", "primitive_cell_Å": ["6.6346 0.0248 0.0275", "-1.6479 2.8543 0.0000", "1.6985 0.9806 8.6074"], "supercell_matrix": [[-2, -3, 1], [0, 3, -1], [-1, -3, -1]], "nearest_image_Å": 13.2}, "run_times": ["a rough start in PBEsol or PBEsol+U, an HSE06 relaxation, and the couplings in HSE06 and then in the three other methods, in VASP (170 atoms): 15,720 s on 32 vCPUs (AMD EPYC)."]}